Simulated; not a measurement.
{"formula": "PtHg", "space_group": "P4/mmm", "property": "sound speeds, the Debye temperature, and rough estimates of the thermal conductivity", "method": {"name": "Christoffel's equation for sound, starting from the crystal as relaxed in RPBE", "program": "dft", "run_in": "RPBE", "by_quantity": ["Debye temperature, longitudinal speed of sound, transverse speed of sound: RPBE, from the elastic constants"], "in_general": "The elastic constants, from strained cells in the ground state's own method, give the speeds and the Debye temperature. Cahill's model gives the conductivity of a glass, and Slack's formula a rough one for the crystal, with no scattering calculated and the anharmonicity guessed from Poisson's ratio. In our test on 51 measured crystals, with r²SCAN's elastic constants, Slack's was typically off by a factor of 2.6, either way. The ground state's own program gives the stresses. Our own scripts fit the elastic constants to them, and apply the published formulas."}, "values": {"longitudinal_sound_speed_of_a_polycrystal_in_km/s": 3.11, "shear_sound_speed_of_a_polycrystal_in_km/s": 1.33, "Debye_mean_of_the_sound_speeds_in_km/s": 1.49, "highest_sound_speed_in_any_direction_in_km/s": 3.23, "lowest_sound_speed_in_any_direction_in_km/s": 1.11, "acoustic_impedance_of_a_polycrystal_in_MRayl": 55.0, "Debye_temperature_from_the_elastic_constants_in_K": 168, "least_lattice_thermal_conductivity_at_300_K_by_Cahill's_model_in_W/(m_K)": 0.44, "lattice_thermal_conductivity_at_300_K_by_Slack's_formula_in_W/(m_K)": null}, "structure": {"cell": {"a": 3.058, "c": 3.967}, "sites": [["Pt", "1a", 0, 0, 0], ["Hg", "1d", 0.5, 0.5, 0.5]], "relaxed_in": "RPBE", "starting_structure": "a measured one from the Crystallography Open Database"}, "notes_on_the_results": {"notes": ["Sound, from the elastic constants by the DFT code's RPBE: in a polycrystal 3.11 km/s lengthwise and 1.33 in shear, from a bulk modulus of 129 GPa, a shear modulus of 31.2 GPa and a density of 17.71 g/cm³. Its acoustic impedance is 55.0 MRayl.", "The three waves' speeds in km/s are 3.23, 1.35 and 1.11 along a; 3.06, 1.35 and 1.35 along c. Over all directions they range from 1.11 to 3.23.", "Debye temperature: 168 K, from a mean speed of 1.49 km/s, which is over the single crystal's directions and weights the slowest waves most.", "Cahill's model gives 0.44 W/(m K) at 300 K for the conductivity that its lattice would have as a glass, which is roughly the least that it could have.", "In RPBE it is a metal, whose electrons carry and scatter heat, so Slack's estimate is left out."]}, "run_times": {"this_calculation": ["RPBE relaxation in a fixed cell for the elastic constants, 4 runs (2 atoms, 15,309 k-points, 1 step): 4 to 9 s each on 16 vCPUs (AMD EPYC), summing to 27 s."]}}